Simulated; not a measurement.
{"formula": "Ca2GeO4", "space_group": "I4/mmm", "property": "point defect", "of": {"defect": "Ni on Ge's site"}, "method": {"name": "r²SCAN supercell at one k-point, searched from several starting structures in PBEsol, corrected for its size, and set against HSE06's band edges", "program": "VASP 6.6.1, with our DFT code for the band edges and the permittivity, and pydefect 0.10.1 for the correction", "known_error": "Twenty-nine levels of Ti to Cu, nearly all in tetrahedral semiconductors, were 0.2 eV from measured ones on average, but both in gaps of over 3.5 eV were 0.8 too high; formation energies were 0.5 eV off for Schottky and Frenkel pairs, nearly all in halides, and a like calculation of neutral oxygen vacancies was 0.8 eV off."}, "notes": ["Charges from 0 to −4 were calculated, in a supercell of 63 atoms whose images lie 9.8 Å apart. There, at one mean-value k-point, away from Γ, VASP relaxed 24 defect structures with PBEsol, and then, with r²SCAN, the best at each charge that the defect held. A relaxation stops, often at its first step in the second functional, once it is predicted to gain under 4 meV more in the first or 8 meV in the second, and that gain is counted. One that runs out of steps may have up to 50 meV left. The size correction (after Kumagai and Oba) uses a static permittivity of 12 to 25 by axis.", "The remaining notes are on the crystal's structure and ground state.", "A real form can lie above another if it is made at high pressure or temperature. DFT can also misrank two forms, as r²SCAN puts rutile above anatase, and hcp Co above bcc.", "The gap in r²SCAN is typically 20 to 30% too narrow, by our tests."], "caution": "Some of these results are doubtful; see the notes after them.", "values": {"host_band_gap_eV": 5.08, "stable_charges": [0, -1, -2], "further_charges_may_be_stable": true, "transition_levels": [{"charges": "0/-1", "above_valence_band_eV": 1.91, "below_conduction_band_eV": 3.18}, {"charges": "-1/-2", "above_valence_band_eV": 2.62, "below_conduction_band_eV": 2.46}], "formation_energy_with_fermi_level_at_valence_band_top_eV": {"0": 0.18, "-1": 2.08, "-2": 4.71}, "formation_energy_with_fermi_level_in_mid_gap_eV": -0.46, "growth_for_these_energies": {"favours_the_defect": "most", "chemical_potentials_from_elements_at_0_K_eV": {"Ni": -1.26, "Ge": -4.31}, "in_equilibrium_with": ["the phases into which the crystal would decompose, in its place", "O₂ gas at 1000 K and 1 bar", "solid CaO from the Materials Project", "solid Ca₅Ge₃O₁₁ from the Materials Project", "solid Ca₃Ni₂O₆ (structure by analogy)"]}, "unpaired_electrons": {"0": 0, "-1": 1, "-2": 2}, "capture_of_a_carrier": {"charge_before": -2, "captures": "hole", "zero_phonon_line_eV": 2.63, "relaxation_energy_eV": 1.1, "mean_phonon_energy_meV": 73, "huang_rhys_factor": 15.2, "classical_barrier_to_nonradiative_capture_eV": 0.52, "emission_peak_if_radiative_eV": 1.52, "emission_width_at_300_K_eV": 0.71}}, "structure": {"cell": {"a": 3.73, "c": 11.706}, "sites": [["Ca", "4e", 0, 0, 0.3543], ["Ge", "2a", 0, 0, 0], ["O", "4c", 0, 0.5, 0], ["O", "4e", 0, 0, 0.1614]], "relaxed_in": "r²SCAN", "starting_structure": "a calculated one from the Materials Project"}, "ground_state": {"method": "r²SCAN", "program": "our DFT code", "energy_above_hull_meV_per_atom": 99, "magnetic_order": "none"}, "notes_on_the_results": {"notes": ["Aligned by the mean electrostatic potential, HSE06's valence-band top lies 0.77 eV below r²SCAN's, and its conduction-band bottom 0.31 eV above r²SCAN's, whose gap is 4.01 eV with the supercell's settings. Unless it is said below, a deep level stays put while those edges move, so its depth changes by that edge's shift.", "At a charge of −2, with two unpaired electrons and 80% of the atoms' spin on one Ni, it has 6 O at 1.94 to 2.05 Å, where Ge had 6 O at 1.87 Å. At a charge of −1, with one unpaired electron and 72% of the atoms' spin on one Ni, it has 6 O at 1.91 Å, where Ge had 6 O at 1.87 Å. At a charge of 0, it has 6 O at 1.84 to 1.90 Å, where Ge had 6 O at 1.87 Å.", "These energies put the crystal 66 meV per atom above its competing phases of other formulas, so it is taken as level with them, which narrows the chemical potentials' range or fixes them.", "At a charge of −2 the defect can capture a hole from the valence-band top, which frees 2.63 eV. The atoms then move, by 1.5 amu^½ Å in mass-weighted distance, and give 1.10 eV to phonons, so the emission peaks at 1.52 eV. Of that relaxation, 0.48 eV is the correction for the cell's size, mostly for the ions' polarisation beyond it. The motion and its forces are only those within the cell. By the forces that set off that motion, the phonons' mean energy is 73 meV, and so the Huang–Rhys factor is 15. That makes the band 0.67 eV wide at half its height in the cold, and 0.71 eV at 300 K. The two states' parabolas cross 0.52 eV up, which is the classical barrier to capture without light. Any error in HSE06's gap passes into these energies. Stiff modes rule the phonons' mean energy, so the Huang–Rhys factor is a lower bound. This isn't the light of a transition within Ni's own d or f shells, which wasn't calculated. The hole is taken from its band's edge, though by this method it first traps itself in this crystal, by 0.52 eV, which would lower the zero-phonon line by as much. In our tests in GaN, this method's emission peaks were 0.15 to 0.9 eV too low.", "Where Ni has a partly filled d or f shell, its levels are less sure, since r²SCAN misplaces such a shell. No run was made at a positive charge, since the search stops where PBEsol shows no level of the defect's own for more holes, so such a state isn't ruled out.", "With the Fermi level at the valence-band top, the formation energy is 17.47 eV at a charge of −4. By these runs that charge is never stable, and in a larger cell the defect may not keep it.", "O₂ is taken as no richer than at 1000 K and 1 bar, and all else is at 0 K. With the Fermi level less than 3.00 eV below the conduction-band bottom its energy is below zero, so it would form until it had pushed the Fermi level back. No growth is in equilibrium with so unstable a crystal. Its own atoms' chemical potentials are on average 0.07 eV higher than those that are used, and one element's may be many times that, which would shift the formation energies, but not the levels.", "Only the nearest neighbours are listed, so longer bonds may be left out. HSE06 often makes so wide a gap too narrow, by a few tenths of an eV or, in the widest, by over 2 eV, so levels may lie further from one edge or both than is given, and one just inside the true gap may be missed. The edges' error also passes into the formation energies of charged states, and of those with a shallow or localised carrier.", "The remaining notes are on the crystal's structure and ground state.", "The crystal lies 99 meV per atom above another structure of this formula, a measured one (COD 2104154) in space group Pnma."]}, "run_times": {"this_property": ["Our DFT code, r²SCAN single point (7 atoms, 100 k-points): 5 s on 4 vCPUs (AMD EPYC).", "Our DFT code, HSE06 single point with band energies (7 atoms, 75 k-points, bands at 3 k-points): 16 s on 16 vCPUs (AMD EPYC).", "Our DFT code, r²SCAN single point with band energies (7 atoms, 243 k-points, bands at 4 k-points): 4 s on 4 vCPUs (AMD EPYC).", "Our DFT code, r²SCAN DFPT Γ-point phonons, permittivity and Born charges with their ground state (7 atoms, 100 k-points, further k-points of its own for the field's response): 20 s on 4 vCPUs (AMD EPYC).", "pydefect, finite-size charge corrections, 27 runs: 2 to 3 s each on 4 vCPUs (AMD EPYC), summing to 73 s.", "Its runs, timed or not, include those on the perfect crystal, and any on an element, but not those behind its hull of competing phases."]}}